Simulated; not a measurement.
{"formula": "Pd8Sb2Se", "space_group": "C2/m", "property": "Bader charges", "method": {"name": "r²SCAN, with Bader's analysis of the density", "program": "our DFT code", "known_error": "In our tests on over 100 crystals, our DFT code's and VASP's mean charges of an element differed by 0.01 e in the median, and by about 0.3 e at most, in perchlorates, where our DFT code's match a calculation with all the electrons."}, "notes": ["Sites are numbered by element in the order of the structure's list, and are given only where an element's atoms differ by 0.05 e or more.", "A Bader charge is not an oxidation state: in a salt it's usually smaller, and in an alloy it also counts how the atoms share the space.", "Our own script averages the atoms' charges, and gives any maximum of the density on a bond between two like atoms of a non-metal or metalloid to those atoms.", "Electrons between the atoms, as in an electride, count as an atom's unless the density has a maximum there.", "The values leave out spin–orbit coupling."], "values": {"mean_charges_e": {"Pd": -0.14, "Sb": 0.64, "Se": -0.16}, "charges_of_unlike_sites_e": {"Pd1": -0.15, "Pd2": -0.16, "Pd3": -0.16, "Pd4": -0.09}, "mean_basin_volumes_Å3": {"Pd": 16.7, "Sb": 17.0, "Se": 16.2}}, "structure": {"cell": {"a": 14.586, "b": 4.33, "c": 6.24, "beta": 111.24}, "sites": [["Pd", "4i", 0.0952, 0, 0.4347], ["Pd", "4i", 0.1636, 0, 0.9402], ["Pd", "4i", 0.3075, 0, 0.7287], ["Pd", "4i", 0.4787, 0, 0.2169], ["Sb", "4i", 0.3217, 0, 0.322], ["Se", "2a", 0, 0, 0]], "relaxed_in": "r²SCAN", "starting_structure": "a calculated one from the Alexandria database"}, "ground_state": {"method": "r²SCAN", "program": "our DFT code", "energy_above_hull_meV_per_atom": 58, "magnetic_order": "none"}, "run_times": {"this_property": ["Our DFT code, r²SCAN single point with Bader charges (11 atoms, 512 k-points): 20 s on 16 vCPUs (AMD EPYC)."]}}